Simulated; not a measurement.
{"formula": "Ag2HgI4", "space_group": "P-42m", "property": "point defect", "of": {"defect": "O on I's site"}, "method": {"name": "r²SCAN+rVV10 supercell at one k-point, searched from several starting structures in PBEsol, corrected for its size, and set against HSE06's band edges", "program": "VASP 6.6.1, with our DFT code for the band edges and the permittivity, and pydefect 0.10.1 for the correction", "known_error": "Twenty-four acceptors' levels were 0.26 eV from measured ones on average, and mostly too deep; formation energies were 0.5 eV off for Schottky and Frenkel pairs, nearly all in halides, and a like calculation of neutral oxygen vacancies was 0.8 eV off."}, "notes": ["Charges from +3 to −1 were calculated, in a supercell of 56 atoms whose images lie 12.7 Å apart. There, at one mean-value k-point, away from Γ, VASP relaxed 16 defect structures with PBEsol, and then, with r²SCAN+rVV10, the best at each charge that the defect held. A relaxation stops, often at its first step in the second functional, once it is predicted to gain under 4 meV more in the first or 8 meV in the second, and that gain is counted. One that runs out of steps may have up to 50 meV left. The size correction (after Kumagai and Oba) uses a static permittivity of 8.7 to 9.2 by axis.", "Only the nearest neighbours are listed, so longer bonds may be left out.", "The remaining notes are on the crystal's structure and ground state.", "r²SCAN+rVV10 puts Cu's and Ag's filled d levels too high, so such a compound's gap is typically 1 to 2 eV too narrow, and can close.", "With spin–orbit coupling a gap in r²SCAN+rVV10 is usually too narrow, so it needn't be nearer the real one than the gap without."], "caution": "Some of these results are doubtful; see the notes after them.", "values": {"stable_charges": null, "transition_levels": null, "formation_energy_with_fermi_level_at_valence_band_top_eV": null, "formation_energy_with_fermi_level_in_mid_gap_eV": null}, "structure": {"cell": {"a": 6.369, "c": 6.322}, "sites": [["Ag", "2e", 0.5, 0, 0], ["Hg", "1b", 0.5, 0.5, 0.5], ["I", "4n", 0.2319, 0.2319, 0.2668]], "relaxed_in": "r²SCAN+rVV10", "starting_structure": "a calculated one from the Materials Project"}, "ground_state": {"method": "r²SCAN+rVV10", "program": "our DFT code", "energy_above_hull_meV_per_atom": 9, "magnetic_order": "none"}, "notes_on_the_results": {"notes": ["The band edges are HSE06's, by our DFT code, 2.0 eV apart. Aligned by the mean electrostatic potential, HSE06's valence-band top lies 0.41 eV below r²SCAN+rVV10's, and its conduction-band bottom 0.28 eV above r²SCAN+rVV10's, whose gap is 1.34 eV with the supercell's settings. These values leave out spin–orbit coupling, which narrows the ground state's gap by 0.22 eV. Unless it is said below, a deep level stays put while those edges move, so its depth changes by that edge's shift.", "The defect's levels aren't settled, since at a charge of +3 and +1 the whole cell rearranged. Started from the same rearrangement, the perfect supercell gains nothing that matters in PBEsol, so the rearrangement is the defect's own, and reaches too far for this cell.", "The study goes on without counting those runs of the defect, so none of the numbers below is settled. As the Fermi level rises through the gap, the defect's charge goes from 0 to −1. (0/−1) lies 0.81 eV above the valence-band top and 1.22 eV below the conduction-band bottom. A missing state could only deepen the acceptor level.", "At a charge of −1, it has 1 Hg at 2.08 Å and 2 Ag at 2.17 Å, where I had 2 Ag at 2.82 Å and 1 Hg at 2.83 Å, and lies 0.3 Å off the site. At a charge of 0, with one unpaired electron and 50% of the atoms' spin on one O, it has 2 Ag at 2.15 Å and 1 Hg at 2.15 Å, where I had 2 Ag at 2.82 Å and 1 Hg at 2.83 Å, and lies 0.6 Å off the site.", "Formation energy, not settled: 1.90 eV with the Fermi level in mid-gap (2.10 eV at the valence-band top and 0.88 eV at the conduction-band bottom), with chemical potentials, counted from the elements at 0 K, of −1.10 eV for O and −0.41 eV for I, in equilibrium with O₂ gas at 1000 K and 1 bar, solid HgI₂ from the Materials Project and solid HgI from the Materials Project. By these energies the crystal can't form from I₂ at 1000 K and 1 bar (−1.06 eV for I), so, of the growths that its competing phases allow, the one that needs the least of that gas is taken, whether or not it is the best. These energies put the crystal 9 meV per atom above its competing phases of other formulas, which is within the functional's error, so it is taken as level with them, which narrows the chemical potentials' range or fixes them.", "At a charge of 0 the defect can capture an electron from the conduction-band bottom, which frees 1.22 eV. Its luminescence isn't settled, since its levels aren't, so these numbers are only for information. The atoms then move, by 4.3 amu^½ Å in mass-weighted distance, and give 0.27 eV to phonons, so the emission peaks at 0.95 eV. Of that relaxation, 0.11 eV is the correction for the cell's size, mostly for the ions' polarisation beyond it. The motion and its forces are only those within the cell. By the forces that set off that motion, the phonons' mean energy is 22 meV, and so the Huang–Rhys factor is 12. That makes the band 0.18 eV wide at half its height in the cold, and 0.28 eV at 300 K. The two states' parabolas cross 0.86 eV up, which is the classical barrier to capture without light. Any error in HSE06's gap passes into these energies.", "At a charge of +3 and +1 at least one starting structure didn't settle, or rearranged the whole cell, and is left out.", "These further numbers aren't settled. Another state at a charge of +1 isn't counted, since the whole cell rearranged. If it is counted, then by r²SCAN+rVV10's own states, at +3, +1, 0 and −1, (+1/0) lies 0.16 eV above the valence-band top.", "Another form of this crystal is 4 meV per atom lower, so this one may be unstable to a distortion that this supercell can't hold."]}, "run_times": {"this_property": ["Our DFT code, r²SCAN single point, 2 runs (7 atoms): 8 s (36 k-points) and 16 s (150 k-points) on 4 vCPUs (AMD EPYC).", "Our DFT code, r²SCAN single point with band energies, 2 runs (7 atoms, 36 k-points): 8 s (bands at 3 k-points) and 19 s (bands at 46 k-points) on 4 vCPUs (AMD EPYC).", "Our DFT code, HSE06 single point with band energies (7 atoms, 54 k-points, bands at 2 k-points): 78 s on 16 vCPUs (Intel Xeon).", "Our DFT code, r²SCAN single point with band energies (7 atoms, 5×5×5 k-mesh, bands at 4 k-points): 14 s on 4 vCPUs (Intel Xeon).", "Our DFT code, r²SCAN DFPT Γ-point phonons, permittivity and Born charges with their ground state (7 atoms, 5×5×5 k-mesh, further k-points of its own for the field's response): 60 s on 16 vCPUs (Intel Xeon).", "pydefect, finite-size charge corrections, 19 runs: 2 to 3 s each on 4 vCPUs, summing to 42 s.", "Its runs, timed or not, include those on the perfect crystal, and any on an element, but not those behind its hull of competing phases."]}}